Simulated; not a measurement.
{"material": "Cr(110) on MgSiN₂(100) (β-NaFeO₂ structure)", "family": "metal films on covalent crystals", "design": {"metal": "Cr(110)", "substrate": "MgSiN2(100)"}, "interface": "Cr(110) on MgSiN₂(100) (β-NaFeO₂ structure)", "metal_structure": "bcc", "model": "A clean film on a clean face, at 0 K. It is strained to a common cell with at least six of its atoms to a layer, and never to a smaller one or a multiple of that, even where the two lattices match, so it usually meets the face at many different sites. The work of adhesion is the work to part them, or twice the metal's surface energy if that is less. The contact angle follows from it by the Young–Dupré equation.", "method": "r²SCAN+rVV10 with PAW at 450 eV, in our DFT code. The learned potential PET-MAD searched for the face's reconstruction and the film's placing, and DFT relaxed the lowest that it found, with the ceramic's lower half held and the film's outer layers rigid. There is no dipole correction. Each material's crystal and surface energy, and an insulator's band edges, were calculated once beforehand, and aren't among this design's timed runs.", "check_against_measurements": {"summary": "This method failed its check. The work of adhesion was compared with published wetting, mostly read at second hand. Nearly all is of liquid drops, whose works were divided by 0.78, the median ratio of the liquids' measured tensions to the calculated surface energies. On 27 pairs, changes were 0.65 J/m² off, where 0.45 was allowed and predicting none gives 0.61, and the values were 0.7 J/m² too high on average, perhaps because the measured faces were oxidised. Changes of metal on one crystal were 0.44 off, against 0.70, and changes of crystal 0.92, against 0.36. The angle was not scored, and the height and the barrier are unchecked. Only six of the listed crystals were compared, and no film of Sb, Bi or a compound.", "properties": {}}, "warnings": ["This method makes chromium far too magnetic, with 2.4 to 2.8 μB inside test films and a lattice constant of 2.945 Å in our DFT code, and 2.7 μB and 2.950 Å for the crystal in VASP, against a measured 0.62 μB and 2.884 Å (as quoted by Harris-Lee et al. 2021, arXiv:2103.02532). Held nonmagnetic, in cells of other strains, its surface energy was a quarter higher, and its work to part about 0.1 J/m² higher on three oxides and 1.0 higher on one nitride. So its values needn't be real chromium's.", "The pair was screened for reactions by a potential with no spin, which can miss this metal's."], "work_of_adhesion_J_per_m2": 2.66, "work_to_part_J_per_m2": 2.66, "work_to_part_before_sides_relax_J_per_m2": 3.72, "work_to_part_by_PET_MAD_J_per_m2": 2.72, "given_back_as_sides_relax_J_per_m2": {"film": 0.13, "ceramic": 0.93}, "contact_angle_degrees": 99, "metal_surface_energy_J_per_m2": 3.13, "ceramic_surface_energy_mean_of_both_faces_J_per_m2": 2.28, "first_layer_above_highest_ceramic_atom_angstrom": 1.78, "first_layer_to_nearest_ceramic_atom": {"Cr–N": {"least_angstrom": 2.05, "mean_angstrom": 2.57, "film_atoms": 16, "film_atoms_near_the_least": 7, "near_means_within_angstrom": 0.35}, "Cr–Mg": {"least_angstrom": 2.59, "mean_angstrom": 3.04, "film_atoms": 16, "film_atoms_near_the_least": 8, "near_means_within_angstrom": 0.35}, "Cr–Si": {"least_angstrom": 2.52, "mean_angstrom": 2.97, "film_atoms": 16, "film_atoms_near_the_least": 8, "near_means_within_angstrom": 0.35}}, "in_the_top_angstrom_of_a_cell_of_the_bare_face": "3 N, 2 Mg and 2 Si", "area_angstrom2": 96.2, "film_principal_strains": [0.0352, -0.0526], "angle_as_laid_between_film_shortest_in_plane_bond_and_face_shortest_repeat_degrees": 17.9, "k_mesh": [3, 2, 1], "electron_barrier_with_HSE06_edges_eV": 2.75, "ceramic_HSE06_gap_on_its_mesh_eV": 5.58, "barrier_range_over_the_middle_atoms_eV": 0.62, "barrier_definition": "The bulk's HSE06 conduction edge, lined up on the electrostatic potential at the slab's middle atoms, less the slab's r²SCAN+rVV10 Fermi level. The range is the span of those atoms' line-ups. That span is between single sites of a thin, relaxed slab, and isn't the mean's error. In 173 test designs the innermost atoms alone moved the mean by at most about 0.25 eV.", "bulk_HSE06_and_r2SCAN_edges_seconds_on_16_CPUs": 57, "crystals": ["MgSiN₂ is indexed in Pna21, with a = 5.263 Å, b = 6.444 Å, c = 4.979 Å, as DFT relaxed it. It started from the Materials Project's entry mp-3677, which PET-MAD relaxed first."], "structure_relaxed_by_PET_MAD": {"cell_angstrom": [[-6.444, 4.979, 0.0], [-6.444, -9.957, 0.0], [0.0, 0.0, 27.831]], "elements": ["N", "N", "N", "Mg", "Mg", "Mg", "Si", "Si", "Si", "N", "N", "N", "N", "N", "N", "Si", "Si", "Si", "Mg", "Mg", "Mg", "N", "N", "N", "N", "N", "N", "Mg", "Mg", "Mg", "Si", "Si", "Si", "N", "N", "N", "N", "N", "N", "Si", "Si", "Si", "Mg", "Mg", "Mg", "N", "N", "N", "N", "N", "N", "Mg", "Mg", "Mg", "Si", "Si", "Si", "N", "N", "N", "N", "N", "N", "Si", "Si", "Si", "Mg", "Mg", "Mg", "N", "N", "N", "N", "N", "N", "Mg", "Mg", "Mg", "Si", "Si", "Si", "N", "N", "N", "N", "N", "N", "Si", "Si", "Si", "Mg", "Mg", "Mg", "N", "N", "N", "Cr", "Cr", "Cr", "Cr", "Cr", "Cr", "Cr", "Cr", "Cr", "Cr", "Cr", "Cr", "Cr", "Cr", "Cr", "Cr", "Cr", "Cr", "Cr", "Cr", "Cr", "Cr", "Cr", "Cr", "Cr", "Cr", "Cr", "Cr", "Cr", "Cr", "Cr", "Cr", "Cr", "Cr", "Cr", "Cr", "Cr", "Cr", "Cr", "Cr", "Cr", "Cr", "Cr", "Cr", "Cr", "Cr", "Cr", "Cr", "Cr", "Cr", "Cr", "Cr", "Cr", "Cr", "Cr", "Cr", "Cr", "Cr", "Cr", "Cr", "Cr", "Cr", "Cr", "Cr"], "positions_angstrom": [[-5.499, -5.445, 5.5], [-11.943, -5.445, 5.5], [-5.499, -0.466, 5.5], [-5.625, -7.455, 5.537], [-5.625, 2.503, 5.537], [-5.625, -2.476, 5.537], [-8.925, -2.378, 6.056], [-8.925, -7.356, 6.056], [-2.481, -2.378, 6.056], [-9.052, -0.76, 5.852], [-9.052, -5.739, 5.852], [-2.608, -0.76, 5.852], [-10.311, -3.265, 6.28], [-3.867, 1.714, 6.28], [-3.867, -3.265, 6.28], [-10.567, -5.024, 6.349], [-4.124, -0.045, 6.349], [-4.124, -5.024, 6.349], [-7.215, -0.059, 6.391], [-7.215, -5.037, 6.391], [-0.771, -0.059, 6.391], [-7.428, -2.954, 6.592], [-7.428, -7.933, 6.592], [-7.428, 2.024, 6.592], [-4.21, -5.403, 8.116], [-10.654, -5.403, 8.116], [-4.21, -0.424, 8.116], [-10.506, -2.541, 8.281], [-4.063, 2.438, 8.281], [-4.063, -2.541, 8.281], [-7.239, -2.474, 8.318], [-7.239, -7.452, 8.318], [-7.239, 2.505, 8.318], [-7.064, -0.756, 8.411], [-7.064, -5.734, 8.411], [-0.62, -0.756, 8.411], [-5.841, -8.23, 8.925], [-5.841, 1.727, 8.925], [-5.841, -3.252, 8.925], [-12.079, -4.978, 9.025], [-5.635, 0.001, 9.025], [-5.635, -4.978, 9.025], [-8.874, -0.06, 9.099], [-8.874, -5.038, 9.099], [-2.43, -0.06, 9.099], [-8.664, -2.935, 9.228], [-8.664, -7.914, 9.228], [-2.22, -2.935, 9.228], [-5.451, -5.408, 10.72], [-11.91, -5.419, 10.713], [-5.442, -0.465, 10.707], [-5.672, -7.513, 10.869], [-5.66, 2.43, 10.855], [-5.638, -2.575, 10.894], [-8.864, -2.487, 10.945], [-8.884, -7.458, 10.932], [-2.395, -2.504, 10.947], [-9.022, -0.757, 11.056], [-9.063, -5.725, 11.059], [-2.576, -0.768, 11.034], [-10.295, -3.224, 11.584], [-3.855, 1.729, 11.59], [-3.806, -3.257, 11.616], [-10.508, -4.949, 11.622], [-4.025, -0.014, 11.603], [-4.027, -4.986, 11.635], [-7.193, -0.11, 11.742], [-7.231, -5.045, 11.728], [-0.782, -0.056, 11.725], [-7.464, -2.939, 11.938], [-7.48, -7.896, 11.897], [-7.413, 2.0, 11.923], [-4.26, -5.505, 13.281], [-10.765, -5.377, 13.285], [-4.224, -0.523, 13.25], [-10.575, -2.587, 13.607], [-4.105, 2.544, 13.562], [-3.983, -2.577, 13.639], [-7.259, -2.526, 13.646], [-7.347, -7.442, 13.598], [-7.255, 2.423, 13.619], [-6.995, -0.819, 13.768], [-7.084, -5.736, 13.735], [-0.722, -0.825, 13.709], [-5.99, -8.297, 14.184], [-5.816, 1.662, 14.341], [-5.829, -3.31, 14.192], [-12.151, -5.024, 14.309], [-5.512, -0.061, 14.302], [-5.596, -5.015, 14.281], [-8.903, -0.156, 14.205], [-8.941, -4.99, 14.212], [-2.523, 0.119, 14.138], [-8.69, -2.887, 14.672], [-8.792, -7.743, 14.539], [-2.093, -3.149, 14.613], [-7.709, 4.092, 16.332], [-11.146, 6.371, 16.316], [-9.436, 1.611, 16.306], [-12.67, 3.887, 16.384], [-11.005, -0.944, 16.463], [-14.229, 1.371, 16.391], [-12.427, -3.456, 16.247], [-15.908, -1.324, 16.403], [-8.566, 6.44, 16.353], [-5.28, 3.952, 16.492], [-10.316, 4.02, 16.418], [-7.022, 1.532, 16.211], [-11.779, 1.515, 16.258], [-8.71, -1.347, 16.468], [-13.332, -0.974, 16.31], [-10.137, -3.522, 16.372], [-9.434, 5.168, 18.286], [-6.219, 2.648, 18.267], [-11.032, 2.696, 18.287], [-7.844, 0.205, 18.22], [-12.632, 0.176, 18.291], [-9.392, -2.33, 18.304], [-14.18, -2.326, 18.253], [-11.01, -4.804, 18.275], [-7.008, 5.15, 18.258], [-10.194, 7.6, 18.296], [-8.604, 2.693, 18.223], [-11.895, 5.21, 18.24], [-10.215, 0.219, 18.283], [-13.405, 2.644, 18.299], [-11.804, -2.31, 18.279], [-15.042, 0.149, 18.273], [-7.8, 3.916, 20.248], [-11.022, 6.406, 20.248], [-9.411, 1.427, 20.248], [-12.633, 3.916, 20.248], [-11.022, -1.062, 20.248], [-14.244, 1.427, 20.248], [-12.633, -3.552, 20.248], [-15.855, -1.062, 20.248], [-8.605, 6.406, 20.248], [-5.383, 3.916, 20.248], [-10.216, 3.916, 20.248], [-6.994, 1.427, 20.248], [-11.827, 1.427, 20.248], [-8.605, -1.062, 20.248], [-13.438, -1.062, 20.248], [-10.216, -3.552, 20.248], [-9.411, 5.161, 22.33], [-6.189, 2.672, 22.33], [-11.022, 2.672, 22.33], [-7.8, 0.182, 22.33], [-12.633, 0.182, 22.33], [-9.411, -2.307, 22.33], [-14.244, -2.307, 22.33], [-11.022, -4.796, 22.33], [-6.994, 5.161, 22.331], [-10.216, 7.65, 22.331], [-8.605, 2.672, 22.331], [-11.827, 5.161, 22.331], [-10.216, 0.182, 22.331], [-13.438, 2.672, 22.331], [-11.827, -2.307, 22.331], [-15.049, 0.182, 22.331]]}, "structure_relaxed_by_DFT": {"cell_angstrom": [[-6.444, 4.979, 0.0], [-6.444, -9.957, 0.0], [0.0, 0.0, 27.831]], "elements": ["N", "N", "N", "Mg", "Mg", "Mg", "Si", "Si", "Si", "N", "N", "N", "N", "N", "N", "Si", "Si", "Si", "Mg", "Mg", "Mg", "N", "N", "N", "N", "N", "N", "Mg", "Mg", "Mg", "Si", "Si", "Si", "N", "N", "N", "N", "N", "N", "Si", "Si", "Si", "Mg", "Mg", "Mg", "N", "N", "N", "N", "N", "N", "Mg", "Mg", "Mg", "Si", "Si", "Si", "N", "N", "N", "N", "N", "N", "Si", "Si", "Si", "Mg", "Mg", "Mg", "N", "N", "N", "N", "N", "N", "Mg", "Mg", "Mg", "Si", "Si", "Si", "N", "N", "N", "N", "N", "N", "Si", "Si", "Si", "Mg", "Mg", "Mg", "N", "N", "N", "Cr", "Cr", "Cr", "Cr", "Cr", "Cr", "Cr", "Cr", "Cr", "Cr", "Cr", "Cr", "Cr", "Cr", "Cr", "Cr", "Cr", "Cr", "Cr", "Cr", "Cr", "Cr", "Cr", "Cr", "Cr", "Cr", "Cr", "Cr", "Cr", "Cr", "Cr", "Cr", "Cr", "Cr", "Cr", "Cr", "Cr", "Cr", "Cr", "Cr", "Cr", "Cr", "Cr", "Cr", "Cr", "Cr", "Cr", "Cr", "Cr", "Cr", "Cr", "Cr", "Cr", "Cr", "Cr", "Cr", "Cr", "Cr", "Cr", "Cr", "Cr", "Cr", "Cr", "Cr"], "positions_angstrom": [[-5.499, -5.445, 5.5], [-11.943, -5.445, 5.5], [-5.499, -0.466, 5.5], [-5.625, -7.455, 5.537], [-5.625, 2.503, 5.537], [-5.625, -2.476, 5.537], [-8.925, -2.378, 6.056], [-8.925, -7.356, 6.056], [-2.481, -2.378, 6.056], [-9.052, -0.76, 5.852], [-9.052, -5.739, 5.852], [-2.608, -0.76, 5.852], [-10.311, -3.265, 6.28], [-3.867, 1.714, 6.28], [-3.867, -3.265, 6.28], [-10.567, -5.024, 6.349], [-4.124, -0.045, 6.349], [-4.124, -5.024, 6.349], [-7.215, -0.059, 6.391], [-7.215, -5.037, 6.391], [-0.771, -0.059, 6.391], [-7.428, -2.954, 6.592], [-7.428, -7.933, 6.592], [-7.428, 2.024, 6.592], [-4.21, -5.403, 8.116], [-10.654, -5.403, 8.116], [-4.21, -0.424, 8.116], [-10.506, -2.541, 8.281], [-4.063, 2.438, 8.281], [-4.063, -2.541, 8.281], [-7.239, -2.474, 8.318], [-7.239, -7.452, 8.318], [-7.239, 2.505, 8.318], [-7.064, -0.756, 8.411], [-7.064, -5.734, 8.411], [-0.62, -0.756, 8.411], [-5.841, -8.23, 8.925], [-5.841, 1.727, 8.925], [-5.841, -3.252, 8.925], [-12.079, -4.978, 9.025], [-5.635, 0.001, 9.025], [-5.635, -4.978, 9.025], [-8.874, -0.06, 9.099], [-8.874, -5.038, 9.099], [-2.43, -0.06, 9.099], [-8.664, -2.935, 9.228], [-8.664, -7.914, 9.228], [-2.22, -2.935, 9.228], [-5.448, -5.42, 10.713], [-11.904, -5.423, 10.712], [-5.437, -0.466, 10.704], [-5.67, -7.521, 10.876], [-5.656, 2.432, 10.856], [-5.646, -2.569, 10.899], [-8.86, -2.497, 10.94], [-8.878, -7.47, 10.935], [-2.397, -2.5, 10.943], [-9.032, -0.766, 11.033], [-9.061, -5.737, 11.048], [-2.587, -0.768, 11.03], [-10.295, -3.233, 11.579], [-3.856, 1.728, 11.583], [-3.813, -3.256, 11.601], [-10.497, -4.961, 11.627], [-4.027, -0.016, 11.626], [-4.024, -4.988, 11.628], [-7.206, -0.086, 11.703], [-7.23, -5.051, 11.719], [-0.789, -0.07, 11.73], [-7.468, -2.978, 11.914], [-7.475, -7.92, 11.9], [-7.416, 2.006, 11.9], [-4.239, -5.497, 13.274], [-10.729, -5.395, 13.297], [-4.208, -0.503, 13.284], [-10.529, -2.569, 13.601], [-4.098, 2.5, 13.567], [-3.964, -2.563, 13.634], [-7.26, -2.518, 13.621], [-7.34, -7.449, 13.605], [-7.252, 2.414, 13.613], [-7.011, -0.81, 13.605], [-7.065, -5.741, 13.676], [-0.673, -0.831, 13.668], [-5.958, -8.283, 14.222], [-5.829, 1.627, 14.362], [-5.824, -3.308, 14.207], [-12.129, -5.021, 14.292], [-5.567, -0.122, 14.319], [-5.592, -5.031, 14.273], [-8.876, -0.132, 14.201], [-8.896, -4.978, 14.225], [-2.483, 0.091, 14.221], [-8.67, -2.863, 14.67], [-8.777, -7.728, 14.559], [-2.118, -3.1, 14.595], [-7.819, 3.962, 16.459], [-11.111, 6.41, 16.419], [-9.461, 1.547, 16.413], [-12.684, 3.97, 16.602], [-11.022, -0.975, 16.514], [-14.224, 1.384, 16.481], [-12.531, -3.554, 16.308], [-15.904, -1.226, 16.488], [-8.556, 6.431, 16.468], [-5.356, 3.962, 16.589], [-10.319, 3.997, 16.498], [-7.071, 1.45, 16.244], [-11.836, 1.479, 16.277], [-8.655, -1.226, 16.535], [-13.422, -1.027, 16.403], [-10.15, -3.565, 16.467], [-9.449, 5.178, 18.555], [-6.233, 2.668, 18.559], [-11.053, 2.668, 18.57], [-7.862, 0.204, 18.562], [-12.661, 0.195, 18.561], [-9.439, -2.307, 18.594], [-14.241, -2.318, 18.55], [-11.039, -4.786, 18.569], [-7.022, 5.177, 18.571], [-10.243, 7.629, 18.584], [-8.635, 2.68, 18.526], [-11.893, 5.201, 18.568], [-10.252, 0.217, 18.553], [-13.46, 2.647, 18.589], [-11.847, -2.303, 18.536], [-15.068, 0.152, 18.559], [-7.832, 3.92, 20.669], [-11.054, 6.41, 20.669], [-9.442, 1.431, 20.669], [-12.664, 3.92, 20.669], [-11.054, -1.058, 20.669], [-14.276, 1.431, 20.669], [-12.664, -3.548, 20.669], [-15.886, -1.058, 20.669], [-8.637, 6.41, 20.669], [-5.415, 3.92, 20.669], [-10.248, 3.92, 20.669], [-7.026, 1.431, 20.669], [-11.859, 1.431, 20.669], [-8.637, -1.058, 20.669], [-13.47, -1.058, 20.669], [-10.248, -3.548, 20.669], [-9.442, 5.165, 22.752], [-6.221, 2.676, 22.752], [-11.054, 2.676, 22.752], [-7.832, 0.186, 22.752], [-12.664, 0.186, 22.752], [-9.442, -2.303, 22.752], [-14.276, -2.303, 22.752], [-11.054, -4.792, 22.752], [-7.026, 5.165, 22.752], [-10.248, 7.654, 22.752], [-8.637, 2.676, 22.752], [-11.859, 5.165, 22.752], [-10.248, 0.186, 22.752], [-13.47, 2.676, 22.752], [-11.859, -2.303, 22.752], [-15.081, 0.186, 22.752]]}, "notes_on_the_results": {"warnings": ["The ceramic's top, from which the height is taken, is at its highest N, and 0.21 Å above the bare face's. Of the atoms in its outer 1 Å, 5 of 9 N have risen by 0.11 to 0.26 Å, 3 of 6 Si have risen by 0.38 to 0.42 Å and 3 of 6 Mg have sunk by 0.20 to 0.22 Å. The rest have kept their heights within 0.1 Å."]}, "run_times": ["search of a film's placings with PET-MAD (160 atoms): 105 s on 16 vCPUs (Intel Xeon).", "r²SCAN+rVV10 relaxation of a slab in our DFT code (160 atoms): 635 s on 60 vCPUs (Intel Xeon).", "r²SCAN+rVV10 relaxation of a slab in our DFT code, 5 runs (64 to 96 atoms): 77 to 447 s each on 16 vCPUs (Intel Xeon).", "r²SCAN+rVV10 levels of a slab in our DFT code (160 atoms): 180 s on 60 vCPUs (Intel Xeon)."]}